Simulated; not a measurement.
{"formula": "MnGeAsO", "space_group": "P4/nmm", "property": "phonon spectrum", "method": {"name": "harmonic phonons by finite displacements in r²SCAN+rVV10", "program": "Our DFT code for the forces and phonopy 4.13 for the interpolation, with our own scripts for the force constants and sums", "known_error": "In our tests of r²SCAN, 11 of 136 crystals with a measured structure had an imaginary mode, and in 7 crystals whose lowest mode was at 20i to 73i cm⁻¹, VASP's lay within 9 cm⁻¹ of it."}, "notes": ["The force constants are from frozen waves at 6 distinct wavevectors, on a superlattice that is at least 7 Å across.", "The electrons are smeared by 0.15 eV, which weakens any anomaly that comes from the Fermi surface.", "The zone's boundary is listed only where a wave doubles the cell.", "The k-points can move a metal's low modes far: in our tests a denser mesh raised one by half in one metal, and made a large imaginary one real in another.", "The dispersion's lines are in the reciprocal axes of the conventional cell, and run from Γ up to the wave that doubles the primitive cell. A point with * is interpolated, which is least sure for the lowest branches, and can make a real mode imaginary. On a superlattice under 10 Å across, a low mode with * can be off by half or more, as one was in our test of HfVGe.", "A negative frequency is an imaginary one.", "The remaining notes are on the crystal's structure and ground state.", "r²SCAN+rVV10 can give a metal moments that are too large, or that the real one lacks, and can choose the wrong order."], "caution": "Some of these results are doubtful; see the notes after them.", "structure": {"origin_choice": 2, "cell": {"a": 3.622, "c": 10.066}, "sites": [["Mn", "2a", 0.75, 0.25, 0], ["Ge", "2c", 0.25, 0.25, 0.3981], ["As", "2c", 0.25, 0.25, 0.8354], ["O", "2b", 0.75, 0.25, 0.5]], "relaxed_in": "r²SCAN+rVV10", "starting_structure": "a calculated one from the Open Quantum Materials Database"}, "values": {"has_imaginary_modes": true, "most_imaginary_frequency_cm-1": -210, "most_imaginary_at": "A", "highest_frequency_cm-1": 494, "optical_frequencies_at_gamma_cm-1": [26, 26, 63, 90, 90, 100, 100, 124, 124, 177, 203, 203, 209, 269, 291, 291, 304, 364, 434, 445, 445], "frequencies_at_zone_boundary_cm-1": {"A": [-210, -210, 78, 78, 80, 80, 104, 104, 121, 121, 123, 123, 165, 165, 196, 196, 237, 237, 252, 252, 296, 296, 493, 493], "M": [-210, -210, 72, 72, 84, 84, 104, 104, 121, 121, 124, 124, 166, 166, 194, 194, 240, 240, 252, 252, 296, 296, 494, 494], "Z": [20, 20, 21, 21, 40, 48, 91, 91, 98, 98, 124, 124, 175, 203, 203, 208, 268, 291, 291, 305, 364, 435, 444, 444], "R": [40, 40, 70, 70, 85, 85, 102, 102, 131, 131, 191, 191, 221, 221, 260, 260, 284, 284, 296, 296, 361, 361, 390, 390], "X": [41, 41, 70, 70, 84, 84, 102, 102, 130, 130, 191, 191, 221, 221, 260, 260, 287, 287, 295, 295, 361, 361, 390, 390]}, "dispersion_cm-1": {"(ζ, 0, 0)": {"ζ = 0": [0, 0, 0, 26, 26, 63, 90, 90, 101, 101, 123, 123, 177, 203, 203, 209, 269, 291, 291, 304, 364, 434, 445, 445], "ζ = 1/8*": [-38, 16, 34, 39, 50, 57, 89, 100, 102, 125, 151, 158, 169, 199, 208, 226, 266, 283, 290, 305, 355, 414, 441, 448], "ζ = 5/24*": [-45, 22, 48, 48, 51, 86, 87, 98, 108, 151, 154, 184, 199, 205, 217, 242, 266, 272, 287, 304, 344, 389, 433, 444], "ζ = 1/4*": [-42, 25, 48, 52, 58, 85, 97, 98, 111, 149, 163, 192, 201, 222, 230, 250, 266, 270, 284, 304, 339, 374, 428, 440], "ζ = 3/8*": [35, 42, 52, 61, 73, 78, 92, 121, 121, 138, 186, 191, 207, 241, 243, 270, 275, 283, 298, 302, 328, 352, 403, 421], "ζ = 1/2": [41, 41, 70, 70, 84, 84, 102, 102, 130, 130, 191, 191, 221, 221, 260, 260, 287, 287, 295, 295, 361, 361, 390, 390]}, "(ζ, ζ, 0)": {"ζ = 0": [0, 0, 0, 26, 26, 63, 90, 90, 101, 101, 123, 123, 177, 203, 203, 209, 269, 291, 291, 304, 364, 434, 445, 445], "ζ = 1/8*": [-61, -42, 23, 44, 48, 95, 98, 104, 119, 121, 125, 164, 186, 215, 228, 228, 271, 278, 284, 307, 346, 403, 411, 465], "ζ = 1/4*": [-114, -70, 32, 61, 70, 93, 105, 114, 136, 149, 162, 169, 175, 226, 236, 240, 265, 267, 297, 307, 307, 338, 379, 487], "ζ = 3/8*": [-183, -81, 41, 56, 77, 88, 89, 93, 121, 135, 140, 145, 172, 173, 229, 238, 242, 242, 245, 258, 289, 301, 465, 495], "ζ = 1/2": [-210, -210, 72, 72, 84, 84, 104, 104, 121, 121, 124, 124, 166, 166, 194, 194, 240, 240, 252, 252, 296, 296, 494, 494]}, "(0, 0, ζ)": {"ζ = 0": [0, 0, 0, 26, 26, 63, 90, 90, 101, 101, 123, 123, 177, 203, 203, 209, 269, 291, 291, 304, 364, 434, 445, 445], "ζ = 1/8*": [6, 6, 12, 25, 25, 62, 91, 91, 100, 100, 124, 124, 177, 203, 203, 209, 269, 291, 291, 304, 364, 434, 445, 445], "ζ = 1/4*": [12, 12, 23, 25, 25, 58, 91, 91, 99, 99, 124, 124, 176, 203, 203, 209, 268, 291, 291, 304, 364, 435, 444, 444], "ζ = 3/8*": [17, 17, 23, 23, 33, 52, 91, 91, 99, 99, 124, 124, 175, 203, 203, 208, 268, 291, 291, 305, 364, 435, 444, 444], "ζ = 1/2": [20, 20, 21, 21, 40, 48, 91, 91, 98, 98, 124, 124, 175, 203, 203, 208, 268, 291, 291, 305, 364, 435, 444, 444]}}, "density_of_states": {"bin_width_cm-1": 25, "percent_of_modes": [1, 6, 6, 9, 7, 8, 6, 5, 3, 10, 7, 8, 5, 2, 2, 1, 1, 2, 2, 2], "percent_imaginary": 5.6}, "mean_frequency_cm-1": null, "zero_point_energy_meV_per_atom": null, "vibrational_entropy_J_per_K_mol_atoms": null, "isochoric_heat_capacity_J_per_K_mol_atoms": null}, "ground_state": {"method": "r²SCAN+rVV10", "program": "our DFT code", "energy_above_hull_meV_per_atom": 471, "magnetic_order": "antiferromagnetic"}, "notes_on_the_results": {"notes": ["The imaginary modes weren't calculated again with more k-points, although too few can make one where the bands are steep.", "There are imaginary modes at 2 of the 6 wavevectors that were calculated. The lowest calculated mode is 210i cm⁻¹ at A. It has 100% of its kinetic energy on O, and moves the atoms mostly perpendicular to c. O moves furthest. So in r²SCAN the crystal would distort at 0 K, but that functional can invent such a mode in a magnetic metal. In our test it gave a stable ferromagnet (hcp Co) a mode of about 250i cm⁻¹ in two codes, where PBEsol has a real one at 266 cm⁻¹.", "The sums over the modes don't count as values, since they need every mode to be real. With every imaginary mode, which is 5.6% of all, taken as a real one of the same size, the sums over the zone give a mean frequency of 196 cm⁻¹, a zero-point energy of 36.4 meV per atom, and at 298 K an entropy of 33.3 and a heat capacity of 22.7 J/(K·mol of atoms).", "The forces are those of its calculated antiferromagnetic order at 0 K.", "The remaining notes are on the crystal's structure and ground state.", "The crystal's relaxation moved far from the starting structure.", "Another structure of this formula, one from OQMD in space group P4/nmm too but with its atoms arranged differently, lies 130 meV per atom below the crystal."]}, "run_times": {"this_property": ["Our DFT code, r²SCAN+rVV10 single point, 25 runs (spin-polarised): from 14 s (8 atoms, 800 k-points) to 2.0 min (16 atoms, 400 k-points) on 16 vCPUs (AMD EPYC), summing to 33 min.", "phonopy, phonon spectrum and thermal properties from given force constants (8 atoms): 2 s on 4 vCPUs (AMD EPYC).", "phonopy, phonon density of states from given force constants (8 atoms): 2 s on 4 vCPUs (AMD EPYC).", "phonopy, phonon dispersion from given force constants (8 atoms): 2 s on 4 vCPUs (AMD EPYC).", "Together these used 8.9 vCPU-hours."]}}